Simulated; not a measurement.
{"material": "amorphous SiO₂/largely crystalline HfO₂ with an oxide layer of 50% Ba and 50% Th", "family": "dipole layers between amorphous silica and largely crystalline hafnia", "design": {"dopant": "Ba", "codopant": "Th", "share": 50}, "added_cations_1e14_per_cm2": {"Ba": 3.63, "Th": 3.63}, "method": "Learned potentials made this structure. NEP89 quenched the two films, and PET-MAD relaxed them, and then, with every mass set to 25 u, melted the middle of the stack at 5000 K, held it at 3200 K for 4.5 ps, cooled it to 1400 K in 9 ps and then to 100 K, and relaxed it. r²SCAN at 500 eV (PAW, Γ point, dipole correction) then relaxed it for up to 12 steps, towards 0.12 eV/Å. Atoms tagged 0 stayed where the potentials put them, and those tagged 2 moved as one body. The undoped stacks' and crystalline oxides' values were calculated beforehand in the DFT code, with the same PAW files. A threshold shift is the vacuum step of a blank, which is the same stack with a layer of HfO₂, less this stack's.", "check_against_measurements": "This method missed its check: for six elements, differences between mean shifts were 0.32 V off, where 0.25 was allowed and predicting no change gives 0.44. That supports a large change's direction, and not its size. The other quantities are unchecked. No measured shift was compared for Ba. No measured shift was compared for Th.", "limits": "There is no silicon channel, gate metal or fixed charge, and the layer was put at the interface by hand. The potentials have no explicit long-range electrostatics. PET-MAD's energies favour large dipoles more than r²SCAN's do, so it probably exaggerates differences between layers. The slab's free faces can set its gap. The melt's height is fixed by an assumed volume for each oxide, which the added thickness mostly repeats.", "note": "This is one small glass. Its step scatters from glass to glass by 0.6 to 1.2 V, depending on the layer, so only the mean of many is a prediction. A state's shares are as the DFT code divides it among the atoms, and another division would give other shares.", "zero_of_the_shifts": "The blank only adds HfO₂ to HfO₂, which should shift nothing, yet its vacuum step lies 0.26 ± 0.05 V from that of the stack with no layer, for an unknown cause. So the zero of these shifts is unsure by about that much, and those from the blank were mostly more negative than the measured ones.", "threshold_shift_of_all_cells_V": {"mean": -1.018, "standard_error": 0.074, "cells": 128, "mean_from_the_stack_with_no_layer": -0.753}, "r2SCAN": {"vacuum_step_hafnia_less_silica_eV": -0.715, "slab_gap_eV": 4.182, "highest_filled_state_shares": {"Si": 0.04, "O": 0.95, "Hf": 0.0, "Th": 0.0, "Ba": 0.02}, "lowest_empty_state_shares": {"Si": 0.01, "O": 0.4, "Hf": 0.56, "Th": 0.02, "Ba": 0.0}, "threshold_shift_V": -0.89, "largest_force_left_eV_per_angstrom": 0.428, "dopants": {"Ba": {"effective_coordination_number": 5.9, "oxygen_bond_angstrom": 2.713, "share_of_its_oxygens_on_Si": 0.59, "share_of_its_oxygens_on_Hf": 0.36}, "Th": {"effective_coordination_number": 5.85, "oxygen_bond_angstrom": 2.327, "share_of_its_oxygens_on_Si": 0.57, "share_of_its_oxygens_on_Hf": 0.43}}, "Si_O_Si_bridges": 41, "oxygens_on_one_Si": 14, "O_O_bonds": 0}, "structure_from_the_learned_potentials": {"cell_angstrom": [10.5, 10.5, 30.0], "elements": "Si Si O O Si O O Si O Si Si Si O O O O Si Si O O O O Si O O O O O Si O Si O O O O O Si O Si O Si O O O O O O O O O Si O Si Si Si Si O Si O O O O O Si Si O O O O O O Si O Hf O Hf O O O O O O O O O Hf O Hf Hf O O O O O O Hf Hf O Hf Hf O O O O O O Hf Hf O Hf Hf Hf O O Hf O Hf O O Hf O Hf O O Hf Hf O Hf O O O O O O Hf O O O O Hf O Hf O O O Th Ba Th O O Ba O O O O O Ba O Th O Th O Ba O", "tags": "01100001000110100010110101011010010101101011100000010111000111101101010122212111112121121221121211112112222111212221222222221211222111221122111111111111111111111111", "positions_angstrom": [[4.136, 7.156, 6.493], [6.468, 8.622, 14.403], [7.609, 3.13, 11.247], [8.192, 3.64, 8.812], [0.783, 10.255, 6.145], [3.46, 0.611, 9.178], [5.888, 6.121, 8.712], [3.466, 3.505, 12.978], [10.328, 5.417, 8.09], [1.398, 2.364, 6.639], [1.23, 7.497, 6.064], [5.843, 7.212, 12.006], [6.162, 1.468, 12.724], [1.045, 3.868, 6.215], [2.059, 3.328, 9.726], [9.166, 0.664, 9.01], [3.33, 0.616, 7.57], [4.938, 7.411, 9.109], [5.515, 6.107, 13.121], [4.761, 0.127, 7.031], [3.79, 0.061, 11.613], [7.78, 7.591, 14.427], [5.347, 4.935, 7.69], [4.211, 0.182, 14.441], [4.253, 4.158, 8.599], [6.943, 10.053, 14.92], [7.31, 9.97, 7.246], [0.979, 6.697, 10.27], [8.764, 6.746, 10.869], [4.71, 5.647, 6.374], [8.785, 3.685, 10.294], [0.608, 2.029, 8.02], [0.932, 1.259, 5.51], [1.346, 0.822, 10.521], [3.703, 7.352, 8.052], [3.962, 3.712, 11.422], [5.804, 9.42, 7.315], [6.06, 8.645, 12.786], [9.301, 7.69, 13.797], [8.168, 1.87, 6.865], [0.882, 2.196, 9.627], [9.794, 10.191, 6.742], [5.296, 7.89, 15.283], [4.797, 0.78, 16.909], [3.186, 5.846, 10.179], [0.265, 6.257, 5.621], [1.03, 7.616, 7.694], [5.348, 8.243, 6.247], [2.071, 10.156, 7.164], [5.714, 8.797, 8.818], [7.937, 3.423, 7.238], [10.156, 2.824, 10.479], [8.584, 0.428, 7.489], [2.722, 10.354, 10.4], [3.37, 4.244, 9.988], [2.427, 7.183, 10.835], [6.418, 3.913, 7.061], [10.377, 4.962, 6.528], [2.784, 7.264, 5.637], [4.78, 7.535, 10.757], [9.381, 7.5, 12.166], [9.094, 5.176, 10.836], [4.638, 3.596, 14.112], [0.256, 6.779, 8.859], [3.315, 0.382, 13.133], [7.173, 7.007, 11.066], [2.973, 2.084, 6.941], [9.291, 7.386, 9.449], [0.846, 8.879, 5.294], [10.112, 6.476, 14.508], [8.918, 4.305, 6.283], [7.563, 2.234, 12.594], [3.587, 0.394, 24.642], [10.207, 7.392, 23.178], [6.073, 2.142, 22.878], [8.563, 5.669, 20.533], [6.071, 5.641, 22.885], [1.781, 8.86, 20.07], [5.133, 2.482, 18.876], [6.039, 3.874, 16.305], [1.84, 6.03, 19.647], [1.824, 0.257, 17.406], [0.822, 9.14, 22.886], [10.218, 9.151, 18.565], [0.82, 5.643, 22.891], [0.403, 7.512, 19.453], [7.649, 4.133, 19.427], [2.294, 2.143, 24.27], [6.346, 0.684, 18.328], [8.836, 3.891, 24.647], [8.797, 2.147, 22.682], [10.47, 2.158, 19.004], [2.629, 0.718, 20.074], [3.55, 2.149, 22.686], [7.194, 6.939, 19.947], [10.207, 3.892, 23.175], [3.939, 2.19, 20.524], [2.794, 1.963, 13.124], [5.405, 5.611, 15.202], [9.052, 2.057, 20.537], [6.072, 9.141, 22.883], [2.49, 7.238, 12.416], [9.938, 3.968, 20.953], [3.548, 9.14, 22.689], [3.585, 3.891, 24.644], [8.794, 5.641, 22.69], [2.293, 5.641, 24.275], [3.663, 9.278, 20.546], [6.901, 9.267, 17.994], [0.886, 0.216, 19.244], [2.293, 9.14, 24.273], [0.752, 4.192, 19.161], [8.836, 0.394, 24.637], [8.834, 7.392, 24.648], [7.542, 9.14, 24.271], [9.913, 7.232, 21.066], [10.21, 0.392, 23.17], [6.395, 3.89, 24.696], [3.544, 5.641, 22.688], [7.544, 2.143, 24.267], [3.584, 7.391, 24.643], [4.96, 0.392, 23.172], [6.397, 0.394, 24.696], [1.144, 3.89, 24.702], [3.591, 5.539, 20.546], [7.542, 5.64, 24.273], [9.867, 9.19, 14.054], [6.021, 4.241, 18.31], [1.147, 0.393, 24.696], [1.144, 7.394, 24.706], [6.394, 7.392, 24.699], [4.912, 0.363, 20.987], [7.516, 1.176, 19.834], [0.055, 1.705, 15.051], [4.956, 3.891, 23.171], [8.796, 9.138, 22.688], [4.823, 3.976, 21.103], [9.832, 5.785, 18.913], [0.822, 2.144, 22.883], [4.957, 7.39, 23.172], [4.769, 5.664, 18.93], [6.044, 7.53, 18.505], [4.41, 7.401, 20.993], [2.53, 3.602, 19.963], [0.896, 4.185, 17.232], [1.918, 6.481, 14.412], [9.157, 10.036, 16.459], [0.156, 0.735, 13.207], [7.448, 1.534, 16.97], [6.447, 6.172, 17.079], [2.383, 2.609, 16.135], [3.604, 5.647, 15.708], [1.998, 8.071, 15.918], [4.338, 8.788, 18.645], [2.222, 4.414, 13.463], [7.838, 2.959, 14.014], [7.29, 10.268, 10.563], [10.201, 0.509, 20.991], [3.479, 9.475, 16.51], [2.473, 8.759, 10.224], [5.996, 1.71, 15.058], [1.979, 10.019, 13.377], [9.152, 4.045, 15.947], [8.678, 1.061, 12.319]]}, "structure_after_r2SCAN": {"cell_angstrom": [10.5, 10.5, 30.0], "elements": "Si Si O O Si O O Si O Si Si Si O O O O Si Si O O O O Si O O O O O Si O Si O O O O O Si O Si O Si O O O O O O O O O Si O Si Si Si Si O Si O O O O O Si Si O O O O O O Si O Hf O Hf O O O O O O O O O Hf O Hf Hf O O O O O O Hf Hf O Hf Hf O O O O O O Hf Hf O Hf Hf Hf O O Hf O Hf O O Hf O Hf O O Hf Hf O Hf O O O O O O Hf O O O O Hf O Hf O O O Th Ba Th O O Ba O O O O O Ba O Th O Th O Ba O", "tags": "01100001000110100010110101011010010101101011100000010111000111101101010122212111112121121221121211112112222111212221222222221211222111221122111111111111111111111111", "positions_angstrom": [[4.136, 7.156, 6.493], [6.646, 8.925, 14.21], [7.672, 3.226, 11.201], [8.192, 3.64, 8.812], [0.783, 10.255, 6.145], [3.46, 0.611, 9.178], [5.888, 6.121, 8.712], [3.456, 3.539, 12.936], [10.328, 5.417, 8.09], [1.398, 2.364, 6.639], [1.23, 7.497, 6.064], [5.937, 7.356, 11.908], [6.338, 1.504, 12.575], [1.045, 3.868, 6.215], [2.09, 3.328, 9.704], [9.166, 0.664, 9.01], [3.33, 0.616, 7.57], [4.938, 7.411, 9.109], [5.788, 6.243, 13.044], [4.761, 0.127, 7.031], [3.706, 0.002, 11.617], [7.878, 7.795, 14.255], [5.347, 4.935, 7.69], [4.546, 0.369, 14.26], [4.253, 4.158, 8.599], [7.207, 10.326, 14.661], [7.31, 9.97, 7.246], [0.938, 6.66, 10.286], [8.791, 6.868, 10.767], [4.71, 5.647, 6.374], [8.83, 3.784, 10.258], [0.608, 2.029, 8.02], [0.932, 1.259, 5.51], [1.332, 0.83, 10.492], [3.703, 7.352, 8.052], [3.969, 3.763, 11.404], [5.804, 9.42, 7.315], [6.129, 8.825, 12.635], [9.425, 7.786, 13.665], [8.168, 1.87, 6.865], [0.893, 2.23, 9.615], [9.794, 10.191, 6.742], [5.497, 8.266, 15.171], [5.014, 0.97, 16.733], [3.158, 5.875, 10.196], [0.265, 6.257, 5.621], [1.03, 7.616, 7.694], [5.348, 8.243, 6.247], [2.071, 10.156, 7.164], [5.714, 8.797, 8.818], [7.937, 3.423, 7.238], [10.204, 2.933, 10.443], [8.584, 0.428, 7.489], [2.69, 10.328, 10.369], [3.371, 4.28, 9.98], [2.354, 7.158, 10.93], [6.418, 3.913, 7.061], [10.377, 4.962, 6.528], [2.784, 7.264, 5.637], [4.775, 7.559, 10.748], [9.434, 7.614, 12.043], [9.085, 5.291, 10.761], [4.635, 3.486, 14.028], [0.256, 6.779, 8.859], [3.436, 0.448, 13.142], [7.216, 7.212, 10.903], [2.973, 2.084, 6.941], [9.322, 7.472, 9.345], [0.846, 8.879, 5.294], [10.18, 6.559, 14.391], [8.918, 4.305, 6.283], [7.736, 2.261, 12.482], [4.123, 0.956, 24.022], [10.742, 7.953, 22.558], [6.609, 2.704, 22.258], [9.19, 6.246, 19.966], [6.606, 6.203, 22.266], [2.19, 9.343, 19.427], [5.558, 2.963, 18.371], [6.482, 4.33, 16.025], [2.243, 6.467, 19.163], [2.092, 0.606, 16.952], [1.357, 9.702, 22.266], [10.494, 9.692, 18.217], [1.355, 6.204, 22.272], [0.946, 7.994, 18.518], [8.266, 4.467, 18.967], [2.83, 2.704, 23.65], [6.605, 1.007, 18.185], [9.371, 4.452, 24.027], [9.332, 2.709, 22.063], [10.867, 2.718, 18.346], [2.996, 1.204, 19.649], [4.085, 2.711, 22.066], [7.518, 7.148, 19.601], [10.742, 4.454, 22.555], [4.314, 2.716, 19.932], [2.769, 1.972, 12.992], [5.813, 6.085, 15.104], [9.435, 2.694, 19.921], [6.607, 9.703, 22.263], [2.394, 7.207, 12.511], [10.53, 4.541, 20.366], [4.083, 9.702, 22.07], [4.12, 4.453, 24.025], [9.329, 6.203, 22.07], [2.828, 6.202, 23.655], [4.018, 9.803, 19.975], [7.303, 9.64, 17.868], [1.216, 0.669, 18.812], [2.828, 9.702, 23.654], [1.194, 4.726, 18.557], [9.371, 0.956, 24.017], [9.37, 7.953, 24.028], [8.078, 9.702, 23.651], [10.515, 7.72, 20.354], [10.746, 0.954, 22.55], [6.93, 4.452, 24.076], [4.08, 6.203, 22.068], [8.079, 2.704, 23.647], [4.12, 7.953, 24.023], [5.495, 0.954, 22.552], [6.932, 0.955, 24.076], [1.68, 4.452, 24.082], [3.999, 6.056, 19.974], [8.077, 6.202, 23.653], [10.08, 9.244, 13.909], [6.507, 4.719, 18.029], [1.682, 0.954, 24.076], [1.68, 7.956, 24.086], [6.929, 7.954, 24.079], [5.398, 0.857, 20.234], [7.926, 1.644, 19.493], [0.188, 1.892, 14.795], [5.492, 4.453, 22.551], [9.332, 9.7, 22.068], [5.298, 4.506, 20.472], [10.276, 6.271, 18.22], [1.358, 2.705, 22.263], [5.492, 7.951, 22.552], [5.089, 6.119, 18.352], [6.37, 7.934, 18.254], [4.936, 7.922, 20.36], [2.989, 4.068, 19.254], [1.341, 4.825, 16.559], [1.958, 6.45, 14.7], [9.297, 10.342, 16.202], [0.359, 0.752, 13.077], [7.683, 1.827, 16.728], [6.952, 6.637, 16.83], [2.663, 2.854, 15.896], [3.973, 5.999, 15.506], [1.876, 8.089, 16.553], [4.67, 9.188, 18.156], [2.268, 4.445, 13.554], [8.03, 3.027, 13.864], [7.283, 10.359, 10.543], [10.64, 1.15, 20.449], [3.575, 9.702, 16.169], [2.399, 8.737, 10.26], [6.176, 1.971, 14.945], [2.249, 10.071, 13.815], [9.353, 4.035, 15.805], [8.881, 1.129, 12.182]]}, "run_times": ["melt and quench of 2 cells with the learned potential PET-MAD, 64 runs (164 atoms): 2,105 to 6,146 s each on 4 vCPUs (AMD EPYC, Intel Xeon).", "r²SCAN relaxation, 128 runs (164 atoms): 163 to 2,644 s each on 16 vCPUs (AMD EPYC, Intel Xeon).", "HSE06 single point, 4 runs (164 atoms): 470 to 730 s each on 16 vCPUs (AMD EPYC, Intel Xeon)."]}